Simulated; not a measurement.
{"formula": "Tb2Sn2O7", "space_group": "Fd-3m", "property": "phonon spectrum", "method": {"name": "harmonic phonons by finite displacements in r²SCAN", "program": "Our DFT code for the forces and phonopy 4.13 for the interpolation, with our own scripts for the force constants and sums", "known_error": "In our tests of r²SCAN on insulators without moments, the highest optical frequency at Γ, without any longitudinal shift, was typically 1.3% from the measured one (91 crystals) and the entropy at 298 K 1.2% (62), with nine in ten within about 6 and 4%, but one soft polar mode was 30% too low."}, "notes": ["The force constants are from frozen waves at 3 distinct wavevectors, on a superlattice that is at least 14 Å across.", "The LO–TO splitting is from Born charges and ε∞ found by perturbation theory in our DFT code with r²SCAN.", "The sums over the modes are given whether or not the crystal survives to each temperature, and leave out anharmonicity and thermal expansion.", "The sums also lack the part of the 4f electrons that are held in the core.", "An instability between the calculated wavevectors could be missed, as could a weak one to a uniform strain.", "The Debye temperature is that of a Debye spectrum with the same mean frequency, and can lie far from the usual one, which rests on the sound waves.", "The dispersion's lines are in the reciprocal axes of the conventional cell, and run from Γ up to the wave that doubles the primitive cell. A point with * is interpolated, which is least sure for the lowest branches, and can make a real mode imaginary. At ζ = 0 the longitudinal modes have their shift for that direction.", "Our tests of these vibrations against measurement had no crystal with a partly filled 4f shell in the core.", "The values leave out spin–orbit coupling.", "The remaining notes are on the crystal's structure and ground state.", "Tb is calculated as trivalent, with its 4f electrons held in the core, so their moment and levels are left out. Its PAW file is pslibrary's, regenerated with an added f projector that was set by agreement with VASP.", "Tb's filled 4f level can really lie above the anions' bands, and narrow the gap greatly.", "The gap in r²SCAN is usually too narrow, unless a real 4f level lies inside it.", "The ground state's values with spin–orbit coupling are our DFT code's without it, plus the changes that VASP finds in r²SCAN, since our DFT code can't add it with our PAW files that hold 4f electrons in the core."], "values": {"has_imaginary_modes": false, "highest_frequency_cm-1": 763, "optical_frequencies_at_gamma_cm-1": [62, 62, 62, 99, 99, 102, 102, 102, 134, 134, 134, 164, 164, 164, 175, 175, 207, 207, 207, 240, 245, 245, 245, 276, 303, 303, 303, 304, 304, 304, 311, 311, 311, 350, 350, 350, 353, 353, 410, 410, 416, 416, 416, 429, 429, 429, 459, 495, 540, 540, 540, 556, 556, 556, 621, 621, 621, 705, 705, 705, 744, 744, 744], "frequencies_at_zone_boundary_cm-1": {"L": [63, 68, 68, 79, 79, 98, 98, 114, 114, 126, 129, 129, 152, 154, 160, 160, 177, 177, 183, 191, 201, 201, 204, 204, 216, 256, 256, 287, 287, 290, 300, 311, 311, 317, 331, 331, 346, 346, 394, 394, 394, 394, 403, 405, 405, 425, 427, 427, 470, 473, 528, 542, 542, 544, 555, 574, 574, 628, 628, 677, 677, 678, 706, 753, 753, 758], "X": [69, 69, 82, 82, 90, 90, 100, 100, 127, 127, 133, 133, 163, 163, 164, 164, 175, 175, 177, 177, 189, 189, 206, 206, 235, 235, 257, 257, 283, 283, 311, 311, 314, 314, 342, 342, 351, 351, 377, 377, 385, 385, 393, 393, 427, 427, 436, 436, 468, 468, 534, 534, 547, 547, 553, 553, 612, 612, 644, 644, 690, 690, 721, 721, 762, 762]}, "dispersion_cm-1": {"(ζ, 0, 0)": {"ζ = 0": [0, 0, 0, 62, 62, 62, 99, 99, 102, 102, 113, 134, 134, 139, 164, 164, 164, 175, 175, 207, 207, 239, 240, 245, 245, 245, 276, 303, 303, 304, 304, 304, 304, 311, 311, 311, 350, 350, 353, 353, 410, 410, 416, 416, 416, 420, 429, 429, 459, 495, 508, 540, 540, 540, 556, 556, 556, 621, 621, 695, 705, 705, 705, 744, 744, 744], "ζ = 1/2*": [51, 51, 70, 70, 70, 92, 96, 110, 110, 110, 131, 131, 136, 152, 155, 155, 170, 175, 181, 195, 195, 224, 225, 225, 236, 260, 262, 266, 293, 293, 301, 301, 313, 313, 327, 327, 352, 352, 365, 375, 397, 403, 406, 406, 422, 427, 428, 428, 464, 478, 530, 538, 538, 546, 555, 555, 585, 617, 617, 689, 696, 696, 704, 737, 754, 754], "ζ = 1": [69, 69, 82, 82, 90, 90, 100, 100, 127, 127, 133, 133, 163, 163, 164, 164, 175, 175, 177, 177, 189, 189, 206, 206, 235, 235, 257, 257, 283, 283, 311, 311, 314, 314, 342, 342, 351, 351, 377, 377, 385, 385, 393, 393, 427, 427, 436, 436, 468, 468, 534, 534, 547, 547, 553, 553, 612, 612, 644, 644, 690, 690, 721, 721, 762, 762]}, "(ζ, ζ, 0)": {"ζ = 0": [0, 0, 0, 62, 62, 62, 99, 99, 102, 102, 113, 134, 134, 139, 164, 164, 164, 175, 175, 207, 207, 239, 240, 245, 245, 245, 276, 303, 303, 304, 304, 304, 304, 311, 311, 311, 350, 350, 353, 353, 410, 410, 416, 416, 416, 420, 429, 429, 459, 495, 508, 540, 540, 540, 556, 556, 556, 621, 621, 695, 705, 705, 705, 744, 744, 744], "ζ = 1/2*": [65, 67, 72, 73, 83, 92, 104, 116, 118, 121, 128, 131, 142, 151, 155, 163, 167, 181, 182, 191, 191, 201, 213, 221, 224, 251, 267, 267, 287, 287, 300, 304, 317, 317, 332, 334, 346, 355, 376, 392, 394, 394, 399, 407, 413, 424, 428, 432, 469, 473, 532, 540, 541, 543, 554, 572, 574, 632, 632, 655, 682, 699, 705, 744, 753, 761], "ζ = 1": [69, 69, 82, 82, 90, 90, 100, 100, 127, 127, 133, 133, 163, 163, 164, 164, 175, 175, 177, 177, 189, 189, 206, 206, 235, 235, 257, 257, 283, 283, 311, 311, 314, 314, 342, 342, 351, 351, 377, 377, 385, 385, 393, 393, 427, 427, 436, 436, 468, 468, 534, 534, 547, 547, 553, 553, 612, 612, 644, 644, 690, 690, 721, 721, 762, 762]}, "(ζ, ζ, ζ)": {"ζ = 0": [0, 0, 0, 62, 62, 62, 99, 99, 102, 102, 113, 134, 134, 139, 164, 164, 164, 175, 175, 207, 207, 239, 240, 245, 245, 245, 276, 303, 303, 304, 304, 304, 304, 311, 311, 311, 350, 350, 353, 353, 410, 410, 416, 416, 416, 420, 429, 429, 459, 495, 508, 540, 540, 540, 556, 556, 556, 621, 621, 695, 705, 705, 705, 744, 744, 744], "ζ = 1/4*": [47, 47, 62, 71, 71, 85, 99, 99, 108, 108, 132, 132, 133, 150, 157, 161, 161, 178, 178, 203, 203, 224, 229, 229, 233, 251, 265, 288, 288, 295, 302, 307, 307, 316, 321, 321, 345, 345, 379, 379, 403, 403, 408, 412, 412, 424, 428, 428, 463, 481, 523, 541, 541, 542, 556, 565, 565, 623, 623, 686, 692, 692, 705, 749, 749, 752], "ζ = 1/2": [63, 68, 68, 79, 79, 98, 98, 114, 114, 126, 129, 129, 152, 154, 160, 160, 177, 177, 183, 191, 201, 201, 204, 204, 216, 256, 256, 287, 287, 290, 300, 311, 311, 317, 331, 331, 346, 346, 394, 394, 394, 394, 403, 405, 405, 425, 427, 427, 470, 473, 528, 542, 542, 544, 555, 574, 574, 628, 628, 677, 677, 678, 706, 753, 753, 758]}}, "density_of_states": {"bin_width_cm-1": 40, "percent_of_modes": [0, 6, 7, 9, 10, 6, 5, 9, 6, 7, 8, 3, 0, 8, 2, 3, 2, 4, 4, 1]}, "mean_frequency_cm-1": 343, "mean_frequency_by_element_cm-1": {"Tb": 123, "Sn": 223, "O": 440}, "debye_temperature_of_the_mean_frequency_K": 658, "widest_gap_cm-1": 22, "branch_groups": [{"branches": 48, "range_cm-1": [0, 437], "kinetic_energy_percent": {"O": 51, "Tb": 25, "Sn": 24}}, {"branches": 2, "range_cm-1": [459, 495], "kinetic_energy_percent": {"O": 99}}, {"branches": 16, "range_cm-1": [508, 763], "kinetic_energy_percent": {"O": 96}}], "zero_point_energy_meV_per_atom": 63.8, "vibrational_free_energy_meV_per_atom": {"50 K": 64, "100 K": 62, "200 K": 52, "298 K": 34, "600 K": -56, "1000 K": -232}, "vibrational_entropy_J_per_K_mol_atoms": {"50 K": 1.5, "100 K": 5.4, "200 K": 13.7, "298 K": 20.7, "600 K": 35.8, "1000 K": 48.0}, "isochoric_heat_capacity_J_per_K_mol_atoms": {"50 K": 3.3, "100 K": 8.4, "200 K": 15.6, "298 K": 19.4, "600 K": 23.2, "1000 K": 24.3}, "isochoric_specific_heat_at_298_K_J_per_g_K": 0.32, "mean_on_site_force_constant_N_per_m": {"Tb": 187, "Sn": 453, "O": 210}, "rms_displacement_along_one_axis_at_298_K_Å": {"Tb": 0.073, "Sn": 0.052, "O": 0.074}, "rms_displacement_along_one_axis_at_0_K_Å": {"Tb": 0.032, "Sn": 0.028, "O": 0.054}}, "structure": {"origin_choice": 2, "cell": {"a": 10.417}, "sites": [["Tb", "16c", 0, 0, 0], ["Sn", "16d", 0.5, 0.5, 0.5], ["O", "8a", 0.125, 0.125, 0.125], ["O", "48f", 0.4128, 0.125, 0.125]], "relaxed_in": "r²SCAN", "starting_structure": "a calculated one from the Materials Project"}, "ground_state": {"method": "r²SCAN", "program": "our DFT code", "energy_above_hull_meV_per_atom": 0, "magnetic_order_without_4f_moments": "none"}, "notes_on_the_results": {"notes": ["The optical frequencies at Γ are without the shift of the longitudinal modes, which takes none above the highest.", "The zone's boundary is listed only where a wave doubles the cell. The softest mode there has 100% of its kinetic energy on Tb, and moves the atoms mostly across the wavevector. Tb moves furthest."]}, "run_times": {"this_property": ["Our DFT code, r²SCAN single point (22 atoms, 4×4×4 k-mesh): 13 s on 4 vCPUs (AMD EPYC).", "Our DFT code, r²SCAN single point, 19 runs: from 12 s (22 atoms, 4×4×4 k-mesh) to 33 s (44 atoms, 32 k-points) on 16 vCPUs (AMD EPYC), summing to 7.8 min.", "Our DFT code, r²SCAN DFPT permittivity and Born charges with their ground state (22 atoms, 3×3×3 k-mesh, 4×4×4 k-mesh for the field's response in a reduced basis): 2.0 min on 16 vCPUs (AMD EPYC).", "phonopy, phonon spectrum and thermal properties from given force constants (22 atoms): 4 s on 4 vCPUs (AMD EPYC).", "phonopy, phonon density of states from given force constants (22 atoms): 3 s on 4 vCPUs (AMD EPYC).", "phonopy, phonon dispersion from given force constants (22 atoms): 2 s on 4 vCPUs (AMD EPYC).", "Together these used 2.6 vCPU-hours."]}}